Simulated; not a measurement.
{"formula": "TlNdTe2", "space_group": "R-3m", "property": "surface energy and band edges", "of": {"face": "(0 0 0 1)", "termination": "half a plane of Tl, with Te at 2.23 Å beneath it as cut"}, "method": {"name": "r²SCAN+rVV10 on a slab, with HSE06 for the band edges that are marked so", "program": "our DFT code", "known_error": "In our tests on ten faces, ionisation energies were on average 0.4 eV off in HSE06 and 0.8 in r²SCAN, and up to 1.1 and 1.7 too low (MgO), and seven faces' affinities 0.3 and 0.4 eV off on average, and up to 0.9 and 1.2; the surface energy is untested."}, "notes": ["The cut leaves half of one plane on each side, and a face that ends in a whole plane can have very different values.", "The cut breaks 16.9 Tl–Te (3.44 Å) bonds per nm², for the two new faces together.", "The band edges leave out the 4f levels of Nd, which may really lie in the gap and set the ionisation energy or the affinity.", "The slab is bare and stoichiometric. A learned potential (PET-OMat) chose its cut and starting positions, from which r²SCAN+rVV10 relaxed it, with its middle held. A reconstruction may have been missed.", "The remaining notes are on the crystal's structure and ground state.", "Nd is calculated as trivalent, with its 4f electrons held in the core, so their moment and levels are left out. Its PAW file is pslibrary's, regenerated with an added f projector that was set by agreement with VASP.", "Without spin–orbit coupling, a narrow gap in r²SCAN+rVV10 of a compound of Sb, Te, Hg or Tl can be too wide as well as too narrow.", "With spin–orbit coupling a gap in r²SCAN+rVV10 is usually too narrow, so it needn't be nearer the real one than the gap without.", "The ground state's values with spin–orbit coupling are our DFT code's without it, plus the changes that VASP finds in r²SCAN, since our DFT code can't add it with our PAW files that hold 4f electrons in the core."], "caution": "The crystal's structure or ground state is in some doubt; see the notes after the results.", "structure": {"cell": {"a": 4.529, "c": 24.226}, "sites": [["Tl", "3a", 0, 0, 0], ["Nd", "3b", 0, 0, 0.5], ["Te", "6c", 0, 0, 0.2412]], "relaxed_in": "r²SCAN+rVV10", "starting_structure": "a calculated one from the Materials Project", "slab": {"atoms": 24, "thickness_A": 24.2, "surface_cell": {"a": 4.53, "b": 7.84, "gamma": 90.0}}}, "values": {"surface_energy_J_per_m2": 0.32, "ionisation_energy_eV": 3.59, "electron_affinity_eV": 2.89, "ionisation_energy_hse06_eV": 3.59, "electron_affinity_hse06_eV": 2.66, "gap_at_face_eV": 0.71, "tensile_surface_stress_averaged_over_directions_N_per_m": 0.2, "outer_atoms_move_out_from_slab_middle_A": {"Tl": -0.38}}, "ground_state": {"method": "r²SCAN+rVV10", "program": "our DFT code", "energy_above_hull_meV_per_atom": 0, "magnetic_order_without_4f_moments": "none"}, "notes_on_the_results": {"notes": ["The values leave out spin–orbit coupling, which takes the crystal's gap from 0.71 to 0.60 eV, and can move both band edges.", "The remaining notes are on the crystal's structure and ground state.", "The ground state's band edges weren't searched for again with spin–orbit coupling, so its gap with that may be too wide."]}, "run_times": {"this_property": ["The learned potential PET-OMat, first guess at the structure, which DFT may not use (4 atoms): 9 s on 4 vCPUs (AMD EPYC).", "The learned potential PET-OMat, screening and relaxations of candidate slabs, 3 runs (at most 128 atoms): from 23 s (1 face) to 2.4 min (13 faces) on 16 vCPUs (AMD EPYC), summing to 3.4 min.", "Our DFT code, r²SCAN+rVV10 relaxation in a fixed cell, 6 runs (cell with vacuum): from 12 s (16 atoms, 15 k-points, 5 steps) to 43 s (40 atoms, 10 k-points, 4 steps) on 16 vCPUs (AMD EPYC), summing to 2.7 min.", "Our DFT code, r²SCAN+rVV10 single point, 7 runs (cell with vacuum): from 12 s (16 atoms, 28 k-points) to 36 s (40 atoms, 14 k-points) on 16 vCPUs (AMD EPYC), summing to 2.5 min.", "Our DFT code, r²SCAN+rVV10 single point, 5 runs: from 14 s (4 atoms, 231 k-points) to 31 s (20 atoms, 8 k-points, cell with vacuum) on 4 vCPUs (AMD EPYC), summing to 1.8 min.", "Our DFT code, r²SCAN+rVV10 single point with band energies, 3 runs (cell with vacuum): from 35 s (24 atoms, 28 k-points, bands at 22 k-points) to 60 s (40 atoms, 14 k-points, bands at 18 k-points) on 16 vCPUs (AMD EPYC), summing to 2.4 min.", "Our DFT code, r²SCAN+rVV10 single point with band energies, 2 runs (4 atoms, bands at 1 k-point): 8 s (108 k-points) and 10 s (196 k-points) on 4 vCPUs (AMD EPYC).", "Our DFT code, HSE06 single point with band energies (4 atoms, 108 k-points, bands at 1 k-point): 30 s on 16 vCPUs (AMD EPYC).", "Our DFT code, HSE06 single point, 3 runs (cell with vacuum): from 9.1 min (16 atoms, 12 k-points) to 3.2 h (28 atoms, 8 k-points) on 16 vCPUs (AMD EPYC), summing to 3.7 h.", "Together these used 62 vCPU-hours.", "These runs were for 3 cuts of its faces together."]}}